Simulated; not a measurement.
{"formula": "Li2UI6", "space_group": "P-31m", "property": "magnetic ground state among collinear orders", "method": {"name": "r²SCAN+rVV10", "program": "dft", "known_error": "On compounds of Ce, Yb and the actinides in our tests, it told rightly whether a magnet has a net moment or is an antiferromagnet in 29 of 41, and gave moments to 30 of 43 that have no magnetic order. Its competing phases and elements may have used any of our builds. Put on one zero, their energies agreed within 0.13 meV per atom in nine of ten, but about one magnetic run in fifty ended in another state."}, "notes": ["The moments are spins alone, and a site's is that within a sphere whose radius is about 0.4 of its atom's shortest bond.", "The values with spin–orbit coupling rest on a further run, with no atom moved and the spins started along c. All the others leave it out. A small change in an actinide's spin doesn't show that the coupling matters little.", "A partly filled 5f shell has several states in r²SCAN, and a calculation can end in one that is up to 0.1 eV per atom above the lowest, with another gap and another ranking of the magnetic orders.", "The moments on uranium are the spins alone, without the orbital moment, which opposes the spin and is usually as large or larger. The real moments on uranium, and their order, may be quite different, or they may vanish.", "r²SCAN puts the filled 5f levels of uranium too high and the empty ones too low, so the real gap may be much wider than r²SCAN's, as it was by 1.5 to 2 eV in our tests of three dioxides.", "The ground state's two gaps alone don't show whether spin–orbit coupling has inverted the bands.", "With spin–orbit coupling a gap in r²SCAN+rVV10 is usually too narrow, unless the bands are inverted, so it needn't be nearer the real one than the gap without."], "caution": "Some of these results are doubtful; see the notes after them.", "values": {"magnetic_order": "antiferromagnetic", "kind_of_order_is_decided_in_this_method": false, "net_moment_μB_per_formula_unit": 0.0, "site_moments_μB": {"U": [2.08, -2.08], "I": [0.03, -0.03]}, "with_spin_orbit": {"sizes_of_spin_moments_μB": {"U": 1.93}}, "without_it_on_the_same_k_points": {"sizes_of_spin_moments_μB": {"U": 2.08}}, "list_of_orders": [{"order": "the ground state's order (spins opposed in all of the U–U pairs at 6.91 Å and 2/3 at 7.37 Å)", "energy_meV_per_magnetic_atom": -0.5}, {"order": "spins opposed in none of the U–U pairs at 6.91 Å and 2/3 at 7.37 Å", "energy_meV_per_magnetic_atom": -0.4}, {"order": "spins opposed in all of the U–U pairs at 6.91 Å and none at 7.37 Å", "energy_meV_per_magnetic_atom": 0.0}, {"order": "parallel spins", "energy_meV_per_magnetic_atom": 0}]}, "structure": {"cell": {"a": 7.367, "c": 6.913}, "sites": [["Li", "2c", "1/3", "2/3", 0], ["U", "1a", 0, 0, 0], ["I", "6k", 0.3354, 0, 0.2496]], "relaxed_in": "r²SCAN+rVV10", "starting_structure": "a calculated one from the Alexandria database"}, "ground_state": {"method": "r²SCAN+rVV10", "program": "dft", "energy_above_hull_meV_per_atom": 0}, "notes_on_the_results": {"notes": ["By their coarse meshes of k-points, the list's energies can be several meV off.", "The magnetic order is undecided, since the states that were compared may fill their orbitals differently. The values are for the one that ends lowest. Spins are opposed in all of the U–U pairs at 6.91 Å and in 2/3 at 7.37 Å. The spins form alternating (101) layers, 4.7 Å apart. With its spins parallel, the net moment is 2.00 μB per formula unit, which counts the spin outside the spheres too.", "This is the lowest state found from 11 collinear starts. The list's distances and energies, per U, are from rougher runs with fewer k-points, on the structure relaxed from parallel spins. With the two compared states relaxed and with the full k-points, this state lies 235 meV per U below parallel spins. The list leaves out the state without moments, which lies at +1556.", "The starting structure's symmetry leaves electrons in a partly filled degenerate level, which this order's lower symmetry splits. Parallel spins weren't found with it split alike, so the difference between the two isn't a coupling of spins alone.", "Spin–orbit coupling, which the search of orders leaves out, splits an f shell's levels by itself, so the real crystal may gain nothing by distorting.", "In its magnetic order, a distortion strains the crystal by up to 0.3% and shifts atoms by up to 0.01 Å, which is averaged out in the structure that is given.", "The spins lie far apart for so large a coupling. So the final difference probably comes from a distortion or a state that only one of the orders reached."]}}